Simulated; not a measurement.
{"material": "amorphous SiO₂/largely crystalline HfO₂ with an oxide layer of 50% Ca and 50% Sn", "family": "dipole layers between amorphous silica and largely crystalline hafnia", "design": {"dopant": "Sn", "codopant": "Ca", "share": 50}, "added_cations_1e14_per_cm2": {"Ca": 3.63, "Sn": 3.63}, "method": "Learned potentials made this structure. NEP89 quenched the two films, and PET-MAD relaxed them, and then, with every mass set to 25 u, melted the middle of the stack at 5000 K, held it at 3200 K for 4.5 ps, cooled it to 1400 K in 9 ps and then to 100 K, and relaxed it. r²SCAN at 500 eV (PAW, Γ point, dipole correction) then relaxed it for up to 12 steps, towards 0.12 eV/Å. Atoms tagged 0 stayed where the potentials put them, and those tagged 2 moved as one body. The undoped stacks' and crystalline oxides' values were calculated beforehand in the DFT code, with the same PAW files. A threshold shift is the vacuum step of a blank, which is the same stack with a layer of HfO₂, less this stack's.", "check_against_measurements": "This method missed its check: for six elements, differences between mean shifts were 0.32 V off, where 0.25 was allowed and predicting no change gives 0.44. That supports a large change's direction, and not its size. The other quantities are unchecked. No measured shift was compared for Ca. No measured shift was compared for Sn.", "limits": "There is no silicon channel, gate metal or fixed charge, and the layer was put at the interface by hand. The potentials have no explicit long-range electrostatics. PET-MAD's energies favour large dipoles more than r²SCAN's do, so it probably exaggerates differences between layers. The slab's free faces can set its gap. The melt's height is fixed by an assumed volume for each oxide, which the added thickness mostly repeats.", "note": "This is one small glass. Its step scatters from glass to glass by 0.6 to 1.2 V, depending on the layer, so only the mean of many is a prediction. A state's shares are as the DFT code divides it among the atoms, and another division would give other shares.", "zero_of_the_shifts": "The blank only adds HfO₂ to HfO₂, which should shift nothing, yet its vacuum step lies 0.26 ± 0.05 V from that of the stack with no layer, for an unknown cause. So the zero of these shifts is unsure by about that much, and those from the blank were mostly more negative than the measured ones.", "threshold_shift_of_all_cells_V": {"mean": -0.522, "standard_error": 0.074, "cells": 123, "mean_from_the_stack_with_no_layer": -0.273}, "r2SCAN": {"vacuum_step_hafnia_less_silica_eV": 0.017, "slab_gap_eV": 1.875, "highest_filled_state_shares": {"O": 0.96, "Si": 0.0, "Hf": 0.04, "Sn": 0.0, "Ca": 0.0}, "lowest_empty_state_shares": {"O": 0.56, "Si": 0.05, "Hf": 0.01, "Sn": 0.36, "Ca": 0.01}, "threshold_shift_V": -1.541, "largest_force_left_eV_per_angstrom": 0.073, "dopants": {"Ca": {"effective_coordination_number": 5.45, "oxygen_bond_angstrom": 2.358, "share_of_its_oxygens_on_Si": 0.3, "share_of_its_oxygens_on_Hf": 0.75}, "Sn": {"effective_coordination_number": 5.15, "oxygen_bond_angstrom": 2.046, "share_of_its_oxygens_on_Si": 0.73, "share_of_its_oxygens_on_Hf": 0.27}}, "Si_O_Si_bridges": 41, "oxygens_on_one_Si": 15, "O_O_bonds": 0}, "structure_from_the_learned_potentials": {"cell_angstrom": [10.5, 10.5, 29.0], "elements": "O Si Si O O O Si O O O O Si O Si Si O Si Si O O O Si Si O O O O O O O O O Si O O O Si Si O O O Si O O O O Si O Si O Si O O O O Si O O Si Si O O Si Si O O Si O Si O O O Hf O O Hf O O Hf O O O Hf Hf Hf O O Hf O O Hf O O Hf O O O Hf O O O O O O Hf Hf O O O O O O O O O O O Hf Hf O O O O O O Hf Hf O O Hf O O Hf Hf Hf O O O O Hf O Hf Hf Hf O Sn O Ca O O O Ca Sn Sn Ca O O O Sn O O O Ca O", "tags": "11011110011110101111101110110111100101000000001100000110011111001001000012212211222112212211122211111112211121121222122111212212221122222111122111111111111111111111", "positions_angstrom": [[1.065, 4.268, 12.327], [1.702, 8.031, 9.395], [0.545, 3.571, 8.836], [1.592, 2.917, 9.878], [10.074, 4.302, 9.924], [2.978, 1.64, 14.858], [4.794, 2.461, 11.727], [4.433, 6.752, 5.249], [5.133, 9.379, 5.744], [6.407, 7.491, 10.733], [4.84, 5.453, 9.487], [8.646, 4.853, 10.364], [0.34, 9.61, 12.013], [8.955, 9.348, 6.885], [5.417, 8.639, 11.361], [5.259, 4.156, 5.304], [9.974, 8.374, 11.288], [7.321, 7.565, 12.1], [0.741, 7.193, 12.443], [5.109, 1.852, 10.227], [6.691, 6.435, 13.074], [8.358, 6.497, 8.139], [1.716, 7.116, 15.639], [5.928, 3.482, 12.22], [3.339, 3.141, 11.759], [4.256, 7.725, 7.686], [8.663, 6.366, 9.736], [8.912, 7.531, 12.268], [6.817, 6.023, 8.062], [8.659, 4.821, 12.008], [8.775, 9.228, 10.506], [6.583, 9.011, 12.535], [5.751, 0.56, 9.468], [9.848, 2.943, 7.861], [9.446, 10.3, 8.099], [7.157, 2.651, 14.581], [4.066, 5.213, 5.683], [1.742, 3.036, 11.526], [5.896, 3.523, 7.715], [5.955, 1.586, 5.789], [10.474, 4.151, 5.572], [6.244, 3.152, 6.169], [1.408, 8.662, 7.922], [2.59, 8.597, 5.681], [10.284, 9.016, 5.96], [8.441, 7.936, 7.459], [3.825, 0.537, 14.065], [9.896, 1.037, 10.381], [6.064, 0.06, 6.403], [7.864, 3.404, 5.982], [1.165, 8.214, 6.389], [2.559, 4.74, 5.235], [1.379, 4.453, 7.738], [7.359, 0.673, 9.589], [4.293, 7.869, 12.323], [1.242, 4.994, 6.186], [0.971, 6.608, 6.218], [2.494, 6.611, 9.249], [10.346, 0.754, 11.948], [8.867, 0.075, 9.592], [5.124, 9.818, 10.356], [7.273, 4.167, 9.827], [9.262, 3.897, 6.647], [3.867, 6.323, 8.476], [2.514, 8.862, 10.528], [5.434, 0.229, 7.903], [4.122, 8.143, 6.088], [0.246, 7.745, 10.017], [6.134, 4.733, 8.776], [9.126, 5.378, 7.289], [7.634, 10.082, 6.246], [3.843, 5.244, 7.282], [3.205, 4.686, 17.482], [5.534, 7.752, 21.948], [5.533, 10.476, 21.755], [8.952, 7.468, 19.286], [9.034, 7.752, 21.947], [7.286, 5.266, 23.71], [9.939, 4.777, 16.569], [9.733, 9.135, 18.615], [9.036, 10.475, 21.755], [0.283, 2.825, 23.76], [9.034, 3.973, 23.336], [8.177, 2.089, 16.371], [6.191, 9.768, 16.556], [3.783, 5.267, 23.71], [9.032, 2.502, 21.947], [2.018, 0.466, 19.397], [3.783, 8.075, 23.762], [7.284, 2.824, 23.765], [8.895, 0.255, 19.62], [9.183, 6.39, 17.587], [10.24, 2.72, 15.733], [9.035, 9.222, 23.338], [0.284, 8.074, 23.761], [0.285, 0.017, 23.712], [6.784, 8.236, 17.87], [1.688, 2.485, 16.238], [6.297, 1.6, 17.083], [7.16, 1.237, 20.026], [5.071, 5.52, 17.588], [7.013, 6.607, 19.958], [0.302, 6.875, 20.003], [0.283, 5.267, 23.71], [2.035, 3.972, 23.336], [5.326, 5.408, 19.601], [5.91, 3.612, 19.429], [8.142, 4.0, 16.945], [7.284, 0.015, 23.712], [3.724, 1.301, 20.057], [2.204, 9.07, 19.068], [9.036, 5.226, 21.752], [7.876, 10.441, 15.706], [2.035, 10.475, 21.755], [5.535, 5.226, 21.754], [5.535, 2.501, 21.949], [0.245, 1.054, 20.118], [5.535, 3.973, 23.337], [7.284, 6.637, 22.236], [8.867, 5.137, 14.545], [0.701, 5.864, 15.149], [9.062, 1.131, 17.841], [2.035, 2.501, 21.947], [5.64, 5.047, 14.809], [3.784, 2.825, 23.763], [3.784, 1.386, 22.238], [5.4, 1.801, 18.937], [7.285, 8.074, 23.764], [2.033, 5.226, 21.753], [2.034, 9.222, 23.337], [7.729, 9.061, 20.132], [3.193, 5.271, 19.429], [0.283, 6.636, 22.236], [5.535, 9.223, 23.338], [0.283, 1.386, 22.237], [2.034, 7.753, 21.945], [3.784, 0.016, 23.713], [5.033, 0.065, 15.041], [2.93, 7.131, 14.445], [2.192, 7.149, 19.29], [1.552, 0.927, 17.487], [7.283, 1.387, 22.238], [3.784, 6.637, 22.236], [5.866, 8.71, 19.659], [1.09, 4.089, 17.52], [10.38, 5.53, 13.242], [3.819, 2.763, 17.673], [10.265, 9.973, 16.619], [4.205, 7.404, 19.974], [2.252, 6.7, 17.178], [0.96, 8.485, 15.58], [6.972, 6.228, 16.685], [4.927, 6.847, 14.199], [7.17, 4.373, 13.541], [4.92, 2.871, 15.59], [2.889, 4.083, 15.623], [9.172, 0.946, 12.961], [5.215, 10.145, 18.41], [2.274, 8.443, 12.49], [5.842, 7.972, 15.481], [1.188, 1.639, 12.154], [2.818, 9.933, 13.536], [7.138, 0.559, 13.567], [4.749, 1.199, 12.818]]}, "structure_after_r2SCAN": {"cell_angstrom": [10.5, 10.5, 29.0], "elements": "O Si Si O O O Si O O O O Si O Si Si O Si Si O O O Si Si O O O O O O O O O Si O O O Si Si O O O Si O O O O Si O Si O Si O O O O Si O O Si Si O O Si Si O O Si O Si O O O Hf O O Hf O O Hf O O O Hf Hf Hf O O Hf O O Hf O O Hf O O O Hf O O O O O O Hf Hf O O O O O O O O O O O Hf Hf O O O O O O Hf Hf O O Hf O O Hf Hf Hf O O O O Hf O Hf Hf Hf O Sn O Ca O O O Ca Sn Sn Ca O O O Sn O O O Ca O", "tags": "11011110011110101111101110110111100101000000001100000110011111001001000012212211222112212211122211111112211121121222122111212212221122222111122111111111111111111111", "positions_angstrom": [[1.08, 4.31, 12.272], [1.706, 8.022, 9.384], [0.545, 3.571, 8.836], [1.594, 2.904, 9.844], [10.101, 4.34, 9.894], [3.035, 1.819, 14.625], [4.853, 2.652, 11.595], [4.433, 6.752, 5.249], [5.133, 9.379, 5.744], [6.443, 7.701, 10.531], [4.847, 5.455, 9.486], [8.662, 4.853, 10.32], [0.411, 9.649, 11.998], [8.955, 9.348, 6.885], [5.423, 8.762, 11.259], [5.259, 4.156, 5.304], [10.073, 8.369, 11.302], [7.373, 7.706, 11.901], [0.764, 7.248, 12.314], [5.19, 2.021, 10.104], [6.7, 6.543, 12.818], [8.358, 6.497, 8.139], [1.746, 7.304, 15.416], [5.922, 3.74, 12.059], [3.37, 3.262, 11.641], [4.256, 7.725, 7.686], [8.651, 6.376, 9.734], [8.942, 7.553, 12.218], [6.817, 6.023, 8.062], [8.714, 4.814, 11.946], [8.838, 9.248, 10.541], [6.621, 9.124, 12.404], [5.762, 0.648, 9.444], [9.848, 2.943, 7.861], [9.446, 10.3, 8.099], [7.229, 2.808, 14.34], [4.066, 5.213, 5.683], [1.778, 3.082, 11.483], [5.896, 3.523, 7.715], [5.955, 1.586, 5.789], [10.474, 4.151, 5.572], [6.244, 3.152, 6.169], [1.408, 8.662, 7.922], [2.59, 8.597, 5.681], [10.284, 9.016, 5.96], [8.441, 7.936, 7.459], [3.921, 0.723, 13.877], [9.932, 1.052, 10.362], [6.064, 0.06, 6.403], [7.864, 3.404, 5.982], [1.165, 8.214, 6.389], [2.559, 4.74, 5.235], [1.379, 4.453, 7.738], [7.374, 0.656, 9.605], [4.338, 7.926, 12.178], [1.242, 4.994, 6.186], [0.971, 6.608, 6.218], [2.484, 6.594, 9.228], [10.428, 0.786, 11.922], [8.892, 0.075, 9.604], [5.039, 9.994, 10.357], [7.312, 4.151, 9.77], [9.262, 3.897, 6.647], [3.867, 6.323, 8.476], [2.518, 8.855, 10.498], [5.434, 0.229, 7.903], [4.122, 8.143, 6.088], [0.229, 7.762, 9.953], [6.134, 4.733, 8.776], [9.126, 5.378, 7.289], [7.634, 10.082, 6.246], [3.843, 5.244, 7.282], [3.294, 4.921, 17.225], [5.618, 8.138, 21.662], [5.616, 10.861, 21.468], [9.007, 7.764, 19.044], [9.117, 8.137, 21.66], [7.369, 5.652, 23.423], [9.991, 4.981, 16.426], [9.797, 9.406, 18.341], [9.12, 10.861, 21.469], [0.366, 3.211, 23.473], [9.117, 4.359, 23.05], [8.27, 2.302, 16.132], [6.276, 9.984, 16.369], [3.866, 5.652, 23.424], [9.115, 2.887, 21.66], [2.105, 0.738, 19.152], [3.866, 8.46, 23.475], [7.367, 3.21, 23.479], [8.995, 0.554, 19.351], [9.267, 6.62, 17.384], [10.311, 2.988, 15.465], [9.118, 9.608, 23.052], [0.368, 8.46, 23.475], [0.368, 0.402, 23.426], [6.917, 8.481, 17.633], [1.753, 2.725, 15.984], [6.398, 1.805, 16.851], [7.28, 1.582, 19.734], [5.111, 5.854, 17.332], [7.058, 6.938, 19.69], [0.366, 7.196, 19.74], [0.366, 5.652, 23.424], [2.118, 4.358, 23.05], [5.367, 5.69, 19.347], [5.99, 3.918, 19.11], [8.207, 4.183, 16.773], [7.367, 0.401, 23.426], [3.797, 1.631, 19.771], [2.263, 9.33, 18.804], [9.119, 5.612, 21.466], [7.958, 10.62, 15.506], [2.118, 10.86, 21.469], [5.618, 5.612, 21.467], [5.618, 2.887, 21.663], [0.337, 1.374, 19.826], [5.618, 4.358, 23.05], [7.367, 7.023, 21.95], [8.871, 5.355, 14.434], [0.743, 6.039, 14.976], [9.22, 1.374, 17.55], [2.118, 2.886, 21.661], [5.716, 5.227, 14.669], [3.867, 3.211, 23.476], [3.867, 1.772, 21.952], [5.507, 2.075, 18.698], [7.368, 8.46, 23.477], [2.116, 5.612, 21.467], [2.118, 9.608, 23.051], [7.801, 9.391, 19.881], [3.268, 5.512, 19.156], [0.366, 7.022, 21.949], [5.618, 9.608, 23.052], [0.366, 1.772, 21.95], [2.117, 8.138, 21.659], [3.867, 0.402, 23.427], [5.117, 0.274, 14.863], [2.98, 7.271, 14.232], [2.26, 7.413, 19.07], [1.641, 1.162, 17.217], [7.366, 1.772, 21.952], [3.867, 7.023, 21.949], [5.956, 8.961, 19.443], [1.19, 4.299, 17.292], [10.391, 5.604, 13.135], [3.932, 3.018, 17.396], [10.359, 10.185, 16.343], [4.253, 7.672, 19.742], [2.276, 6.958, 16.94], [1.036, 8.686, 15.162], [7.064, 6.452, 16.477], [5.004, 6.99, 14.02], [7.2, 4.555, 13.395], [4.984, 3.04, 15.355], [2.976, 4.316, 15.352], [9.284, 0.999, 12.96], [5.305, 10.387, 18.196], [2.316, 8.51, 12.487], [5.9, 8.171, 15.256], [1.268, 1.674, 12.107], [3.013, 10.095, 13.258], [7.199, 0.684, 13.408], [4.879, 1.406, 12.675]]}, "run_times": ["melt and quench of 2 cells with the learned potential PET-MAD, 64 runs (164 atoms): 2,916 to 5,098 s each on 4 vCPUs (AMD EPYC, Intel Xeon).", "r²SCAN relaxation, 128 runs (164 atoms): 119 to 1,020 s each on 16 vCPUs (AMD EPYC, Intel Xeon).", "HSE06 single point, 2 runs (164 atoms): 821 to 843 s each on 16 vCPUs (Intel Xeon)."]}